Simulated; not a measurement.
{"formula": "Ti3VC4", "space_group": "Cmmm", "property": "phonon-limited electrical resistivity", "method": {"name": "Harmonic phonons and their coupling to the electrons by linear response in r²SCAN, without spin–orbit coupling, and then the Boltzmann equation, whose result our own script scales to the converged plasma energy", "program": "dft", "known_error": "In our tests it gave 0.35 to 1.6 times the measured resistivities of 37 compounds, and typically 0.85 times."}, "notes": ["The mesh of phonons stands for a supercell 12 Å wide. The electrons' smearing of 0.4 eV, with which the phonons were calculated, can hide a weak charge-density wave. For the sums over the Fermi surface, the phonons and their coupling were interpolated onto a much denser mesh.", "The resistivity that is given without an axis is the inverse of the conductivity's mean over directions, the mean free path is a mean too, and the plasma energy a root mean square.", "In our tests on 20 superconductors, λ in r²SCAN was typically 1.5 times the value inferred from experiment."], "structure": {"cell": {"a": 6.057, "b": 8.547, "c": 3.025}, "sites": [["Ti", "2a", 0, 0, 0], ["Ti", "4f", 0.25, 0.25, 0.5], ["V", "2b", 0.5, 0, 0], ["C", "4h", 0.2564, 0, 0.5], ["C", "4i", 0, 0.2533, 0]], "relaxed_in": "r²SCAN", "starting_structure": "a calculated one from the Alexandria database"}, "values": {"resistivity_300K_microohm_cm": 25, "resistivity_by_axis_300K_microohm_cm": {"a": 26, "b": 21, "c": 27}, "resistivity_rise_300K_percent_per_K": 0.47, "resistivity_77K_microohm_cm": 1.8, "resistivity_of_8nm_wire_along_best_of_three_axes_300K_microohm_cm": 28, "current_weighted_mean_free_path_300K_nm": 5.5, "drude_lifetime_300K_fs": 9.2, "electronic_thermal_conductivity_by_wiedemann_franz_300K_W_per_m_K": 30, "plasma_energy_eV": 4.7, "plasma_energy_by_axis_eV": {"a": 4.5, "b": 4.9, "c": 4.5}, "root_mean_square_fermi_speed_1e6_m_per_s": 0.53, "states_of_both_spins_at_fermi_level_per_eV_per_atom": 0.29, "electron_phonon_coupling_lambda": 0.5, "transport_electron_phonon_coupling": 0.61, "phonon_energy_below_which_half_of_the_transport_coupling_lies_meV": 32, "phonon_energy_below_which_half_of_the_resistivity_at_77K_lies_meV": 22}, "ground_state": {"method": "r²SCAN", "program": "dft", "energy_above_hull_meV_per_atom": 14, "magnetic_order": "none"}, "notes_on_the_results": {"notes": ["In μΩ cm, the resistivity is 1207 times the transport coupling, λ_tr, over the square of the plasma energy in eV, times 0.79 for how fully 300 K excites the phonons, and times 0.92 for the rest: the current favours the states that scatter least, and the bands change within kT of the Fermi level. The rise with temperature and the value at 77 K are by Ziman's formula, which at 77 K lay 10 to 80% above the full Boltzmann equation in our tests.", "The wire is a square one along b, the best of three directions at right angles, whose walls scatter every electron diffusely. Wires in other directions may differ: in our two tests on cubic metals, they gave up to 7% more in NiAl, and about twice as much in ReO₃.", "The mean free path isn't scaled to the converged plasma energy, and its convergence with the mesh for the Fermi surface wasn't checked. With an eighth of the points on the mesh for the Fermi surface, the resistivity comes out 3% lower, and changes by up to 3% along single directions, and the wire's differs by 3%. The full mesh's density of states is within 3% of the converged one. The phonons' own mesh wasn't refined."]}, "run_times": {"this_property": ["r²SCAN single point, 2 runs (8 atoms): 4 s (120 k-points) and 15 s (1,024 k-points) on 4 vCPUs.", "r²SCAN relaxation (8 atoms, 432 k-points, 4 steps): 11 s on 4 vCPUs (Intel Xeon 6975P-C).", "r²SCAN DFPT electron–phonon coupling with its ground state, Boltzmann resistivity and Eliashberg equations (8 atoms, 432 k-points, 16-point q-mesh, 5,488-point fine k- and q-mesh): 13 min on 60 vCPUs (Intel Xeon).", "Together these used 13 vCPU-hours."]}}